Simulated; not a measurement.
{"formula": "Sc11Nb3O24", "space_group": "P1", "property": "electronic permittivity and Born charges", "method": {"name": "HSE06 perturbation theory, with the ions held, on the structure from r²SCAN", "program": "dft", "known_error": "In our tests of HSE06 on 19 crystals without moments, the electronic permittivity was typically 2% from the measured one, and at worst 35% too low."}, "notes": ["The indices and the reflectance, at normal incidence, hold well below the gap and above the vibrations, and the polarisability is by Clausius and Mossotti's relation. A single permittivity is a mean over directions, and the single index and the reflectance follow from the mean electronic permittivity. The principal indices are listed lowest first, and the birefringence is their spread.", "Tensors have x along a and y in the plane of a and b, and a Born tensor is that of the atom at its site's listed position, with a row for each direction of the field. An element's sites are numbered in the structure's order.", "The structure's stability wasn't tested in HSE06.", "The remaining notes are on the crystal's structure and ground state.", "In a wide-gap oxide of Ti, V, Nb, Ta, Mo or W, the gap in r²SCAN is typically 0 to 15% below the measured edge of absorption, by our tests."], "structure": {"cell": {"a": 7.866, "b": 7.887, "c": 7.921, "alpha": 71.33, "beta": 72.25, "gamma": 72.31}, "sites": [["Sc", "1a", 0, 0, 0], ["Sc", "1a", 0.02, 0.7955, 0.6767], ["Sc", "1a", 0.1776, 0.3567, 0.8835], ["Sc", "1a", 0.2123, 0.1602, 0.5556], ["Sc", "1a", 0.3159, 0.971, 0.2177], ["Sc", "1a", 0.4994, 0.4954, 0.4864], ["Sc", "1a", 0.5347, 0.2833, 0.176], ["Sc", "1a", 0.6789, 0.8613, 0.3817], ["Sc", "1a", 0.7099, 0.6495, 0.0634], ["Sc", "1a", 0.8231, 0.4649, 0.7112], ["Sc", "1a", 0.8914, 0.1789, 0.3511], ["Nb", "1a", 0.0995, 0.5815, 0.2858], ["Nb", "1a", 0.3928, 0.6759, 0.8419], ["Nb", "1a", 0.6062, 0.0791, 0.7762], ["O", "1a", 0.0194, 0.2416, 0.7842], ["O", "1a", 0.0208, 0.3498, 0.4033], ["O", "1a", 0.0982, 0.1642, 0.1095], ["O", "1a", 0.1123, 0.9897, 0.4583], ["O", "1a", 0.1904, 0.8041, 0.1544], ["O", "1a", 0.2032, 0.8935, 0.7818], ["O", "1a", 0.2502, 0.5063, 0.0333], ["O", "1a", 0.2794, 0.5882, 0.6887], ["O", "1a", 0.3298, 0.4332, 0.3643], ["O", "1a", 0.3787, 0.2137, 0.6912], ["O", "1a", 0.4371, 0.0641, 0.3713], ["O", "1a", 0.4749, 0.1511, 0.0073], ["O", "1a", 0.52, 0.7443, 0.285], ["O", "1a", 0.5157, 0.8382, 0.8952], ["O", "1a", 0.588, 0.6626, 0.6169], ["O", "1a", 0.6056, 0.4887, 0.9466], ["O", "1a", 0.6918, 0.3027, 0.6441], ["O", "1a", 0.6911, 0.4024, 0.2686], ["O", "1a", 0.742, 0.9841, 0.5552], ["O", "1a", 0.7774, 0.0793, 0.1919], ["O", "1a", 0.8303, 0.9384, 0.8685], ["O", "1a", 0.8809, 0.7072, 0.1903], ["O", "1a", 0.9333, 0.5636, 0.8676], ["O", "1a", 0.9698, 0.6586, 0.5079]], "relaxed_in": "r²SCAN", "starting_structure": "a calculated one from the Materials Project"}, "values": {"electronic_permittivity": 4.45, "refractive_index": 2.11, "principal_refractive_indices": [2.075, 2.119, 2.13], "birefringence": 0.055, "reflectance_below_the_gap": 0.127, "electronic_polarisability_Å3_per_formula_unit": 55.1, "electronic_permittivity_tensor": [[4.47, -0.07, -0.08], [-0.07, 4.45, -0.06], [-0.08, -0.06, 4.42]], "born_charges_e": [{"site": "Sc1", "mean": 3.92, "tensor": [[3.71, 0.06, -0.15], [-0.29, 3.91, 0.2], [0.15, 0.03, 4.14]]}, {"site": "Sc2", "mean": 3.87, "tensor": [[3.93, -0.08, -0.33], [0.01, 3.94, -0.31], [0.11, -0.2, 3.73]]}, {"site": "Sc3", "mean": 3.8, "tensor": [[3.87, 0.16, -0.35], [0.2, 4.32, -0.24], [-0.13, -0.32, 3.22]]}, {"site": "Sc4", "mean": 3.93, "tensor": [[3.69, 0.04, 0.22], [-0.25, 3.91, -0.05], [0.11, 0.25, 4.19]]}, {"site": "Sc5", "mean": 3.88, "tensor": [[4.28, 0, 0.25], [-0.1, 3.65, 0.34], [-0.15, -0.27, 3.71]]}, {"site": "Sc6", "mean": 3.85, "tensor": [[3.21, 0.24, 0.17], [-0.23, 3.83, 0.07], [0.23, 0.33, 4.5]]}, {"site": "Sc7", "mean": 3.89, "tensor": [[3.47, -0.03, -0.05], [0.27, 4.46, -0.16], [0.34, -0.18, 3.75]]}, {"site": "Sc8", "mean": 3.93, "tensor": [[3.86, 0.06, -0.4], [0.2, 4.17, 0.09], [0.02, -0.28, 3.76]]}, {"site": "Sc9", "mean": 3.91, "tensor": [[3.86, 0.17, 0.18], [-0.07, 3.4, 0.18], [0.1, 0.29, 4.48]]}, {"site": "Sc10", "mean": 3.89, "tensor": [[4.53, -0.24, 0.02], [-0.15, 3.76, 0.33], [-0.34, 0.03, 3.37]]}, {"site": "Sc11", "mean": 3.92, "tensor": [[4.4, -0.12, 0.07], [-0.06, 3.63, 0.15], [-0.2, -0.16, 3.71]]}, {"site": "Nb1", "mean": 6.8, "tensor": [[6.63, -0.92, -0.46], [-0.4, 6.7, -1.11], [-0.65, -0.4, 7.09]]}, {"site": "Nb2", "mean": 6.12, "tensor": [[7.06, -0.18, -0.07], [0, 5.77, 0.16], [-0.35, -0.17, 5.53]]}, {"site": "Nb3", "mean": 6.91, "tensor": [[6.64, -0.49, -0.48], [-0.49, 7.28, -0.68], [-0.48, 0.08, 6.81]]}, {"site": "O1", "mean": -2.59, "tensor": [[-2.42, 0.45, 0.01], [0.33, -2.81, 0.23], [-0.13, 0.22, -2.53]]}, {"site": "O2", "mean": -2.67, "tensor": [[-2.53, -0.82, 0.15], [-0.84, -3.37, 1.0], [0.12, 0.77, -2.12]]}, {"site": "O3", "mean": -2.55, "tensor": [[-2.43, -0.19, 0.26], [0.08, -2.32, 0.31], [0.3, 0.37, -2.91]]}, {"site": "O4", "mean": -2.58, "tensor": [[-2.54, -0.19, 0.22], [0.05, -2.34, 0.36], [0.29, 0.3, -2.87]]}, {"site": "O5", "mean": -2.64, "tensor": [[-2.48, -0.85, 0.31], [-0.75, -3.08, 0.8], [0.26, 0.75, -2.37]]}, {"site": "O6", "mean": -2.6, "tensor": [[-2.59, 1.09, -0.18], [0.99, -3.13, 0.28], [-0.38, 0.32, -2.06]]}, {"site": "O7", "mean": -2.57, "tensor": [[-2.1, -0.44, 0.72], [-0.42, -2.16, -0.13], [0.82, -0.14, -3.46]]}, {"site": "O8", "mean": -2.49, "tensor": [[-2.67, -0.12, -0.15], [-0.22, -2.5, -0.53], [-0.04, -0.34, -2.3]]}, {"site": "O9", "mean": -2.67, "tensor": [[-3.49, 0.84, -0.55], [0.72, -2.4, 0.1], [-0.57, -0.01, -2.11]]}, {"site": "O10", "mean": -2.64, "tensor": [[-3.51, 0.81, -0.6], [0.69, -2.33, 0.07], [-0.62, -0.01, -2.09]]}, {"site": "O11", "mean": -2.55, "tensor": [[-2.56, 0.29, 0.24], [0.23, -2.67, -0.25], [0.35, -0.05, -2.42]]}, {"site": "O12", "mean": -2.68, "tensor": [[-1.93, -0.23, 0.22], [-0.13, -2.42, -0.98], [0.36, -0.88, -3.69]]}, {"site": "O13", "mean": -2.56, "tensor": [[-2.33, 0.29, 0.01], [0.14, -2.82, 0.02], [-0.17, 0.2, -2.54]]}, {"site": "O14", "mean": -2.79, "tensor": [[-3.15, -1.49, -0.03], [-1.44, -3.4, 0.54], [-0.04, 0.49, -1.82]]}, {"site": "O15", "mean": -2.55, "tensor": [[-2.38, 0.13, 0.72], [0.27, -2.0, -0.16], [0.74, -0.19, -3.25]]}, {"site": "O16", "mean": -2.57, "tensor": [[-2.69, 0.3, -0.04], [0.57, -2.42, 0.47], [-0.11, 0.38, -2.59]]}, {"site": "O17", "mean": -2.63, "tensor": [[-2.49, -0.86, 0.28], [-0.84, -3.23, 0.99], [0.12, 0.66, -2.17]]}, {"site": "O18", "mean": -2.56, "tensor": [[-2.36, 0.3, -0.05], [0.23, -2.76, 0.17], [-0.17, 0.14, -2.55]]}, {"site": "O19", "mean": -2.63, "tensor": [[-2.06, -0.12, 0.22], [-0.05, -2.46, -0.84], [0.33, -0.94, -3.38]]}, {"site": "O20", "mean": -2.55, "tensor": [[-2.61, 0.28, 0.4], [0.29, -2.59, -0.3], [0.4, 0, -2.46]]}, {"site": "O21", "mean": -2.71, "tensor": [[-3.6, 0.87, -0.6], [0.71, -2.38, 0], [-0.68, -0.01, -2.14]]}, {"site": "O22", "mean": -2.66, "tensor": [[-3.71, 0.82, -0.74], [0.6, -2.16, 0.02], [-0.75, 0.05, -2.09]]}, {"site": "O23", "mean": -2.58, "tensor": [[-2.68, 0.25, 0.27], [0.2, -2.65, -0.26], [0.33, -0.1, -2.41]]}, {"site": "O24", "mean": -2.6, "tensor": [[-1.84, -0.07, 0.3], [-0.08, -2.32, -0.9], [0.44, -1.02, -3.63]]}]}, "ground_state": {"method": "r²SCAN", "program": "dft", "energy_above_hull_meV_per_atom": 8, "magnetic_order": "none"}, "run_times": {"this_property": ["HSE06 single point (38 atoms, 8 k-points): 30 s on 16 vCPUs (AMD EPYC).", "HSE06 DFPT permittivity and Born charges with their ground state (38 atoms, 8 k-points, further k-points of its own for the field's response): 3.9 min on 16 vCPUs (AMD EPYC).", "Together these used 70 vCPU-minutes."]}}